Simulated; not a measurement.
{"formula": "C13H10ClN3O3", "space_group": "P-1", "property": "electric field gradients and quadrupole couplings", "method": {"name": "r²SCAN+rVV10", "program": "dft", "known_error": "In our tests on 74 crystals, 83 quadrupole couplings of various elements lay typically 10% from the measured ones, and within 25% four times in five, though small ones can be far off."}, "notes": ["The gradients are for atoms at rest. Vzz is the tensor's principal value of largest size. A coupling is the size of eQVzz/h, for the isotope's tabulated quadrupole moment Q (Stone, IAEA, INDC(NDS)-0833, 2021). A site's number counts its element's sites in the structure's order.", "Our tests had no ²H, and no ¹⁴N in a molecule. Where water or a CH₃, NH₃ or NH₄ group turns, a measured coupling is an average, and can be far smaller.", "The remaining notes are on the crystal's structure and ground state.", "In a crystal of molecules, the gap in r²SCAN+rVV10 was typically 35 to 45% narrower than by G₀W₀ in our tests."], "caution": "Some of these results are doubtful; see the notes after them.", "structure": {"cell": {"a": 5.876, "b": 7.039, "c": 15.655, "alpha": 79.07, "beta": 81.44, "gamma": 64.86}, "sites": [["C", "2i", 0.009, 0.2793, 0.4549], ["C", "2i", 0.0097, 0.2138, 0.8808], ["C", "2i", 0.0437, 0.7888, 0.4514], ["C", "2i", 0.0924, 0.0653, 0.6935], ["C", "2i", 0.1181, 0.4813, 0.8129], ["C", "2i", 0.1487, 0.1158, 0.6056], ["C", "2i", 0.1567, 0.8919, 0.2746], ["C", "2i", 0.2207, 0.9527, 0.1809], ["C", "2i", 0.244, 0.3076, 0.9544], ["C", "2i", 0.2465, 0.4605, 0.8842], ["C", "2i", 0.2916, 0.7527, 0.4201], ["C", "2i", 0.3138, 0.3239, 0.3471], ["C", "2i", 0.3473, 0.8052, 0.332], ["H", "2i", 0.126, 1.0032, 0.0562], ["H", "2i", 0.1116, 0.5976, 0.7555], ["H", "2i", 0.1766, 0.4815, 0.3249], ["H", "2i", 0.2414, -0.0074, 0.7379], ["H", "2i", 0.3416, 0.0812, 0.5802], ["H", "2i", 0.3188, 0.2133, 0.3058], ["H", "2i", 0.3387, 0.2816, 0.0127], ["H", "2i", 0.4395, 0.6803, 0.4648], ["H", "2i", 0.499, 0.3231, 0.3472], ["H", "2i", 0.4598, 0.2264, 0.693], ["O", "2i", 0.1467, 0.6487, 0.5989], ["O", "2i", 0.2483, 0.2566, 0.4366], ["O", "2i", 0.3607, 0.0458, 0.1597], ["N", "2i", -0.0012, 0.3591, 0.8116], ["N", "2i", 0.1132, 0.9165, 0.1168], ["N", "2i", 0.1257, 0.1839, 0.9529], ["Cl", "2i", 0.401, 0.6212, 0.8835]], "relaxed_in": "r²SCAN+rVV10", "starting_structure": "a measured one from the Crystallography Open Database"}, "values": {"sites": {"C1": {"Vzz_1e21_V_per_m2": -3.31, "asymmetry": 0.95}, "C2": {"Vzz_1e21_V_per_m2": 1.78, "asymmetry": 0.61}, "C3": {"Vzz_1e21_V_per_m2": 2.35, "asymmetry": 0.66}, "C4": {"Vzz_1e21_V_per_m2": 3.01, "asymmetry": 0.13}, "C5": {"Vzz_1e21_V_per_m2": 3.6, "asymmetry": 0.55}, "C6": {"Vzz_1e21_V_per_m2": 3.28, "asymmetry": 0.11}, "C7": {"Vzz_1e21_V_per_m2": 2.4, "asymmetry": 0.64}, "C8": {"Vzz_1e21_V_per_m2": 3.48, "asymmetry": 0.69}, "C9": {"Vzz_1e21_V_per_m2": 3.4, "asymmetry": 0.61}, "C10": {"Vzz_1e21_V_per_m2": -3.08, "asymmetry": 0.89}, "C11": {"Vzz_1e21_V_per_m2": 3.39, "asymmetry": 0.09}, "C12": {"Vzz_1e21_V_per_m2": 5.25, "asymmetry": 0.11}, "C13": {"Vzz_1e21_V_per_m2": 3.03, "asymmetry": 0.13}, "H1": {"Vzz_1e21_V_per_m2": 2.5, "asymmetry": 0.23, "isotope": "2H", "quadrupole_coupling_size_MHz": 0.173, "highest_NQR_line_MHz": 0.14}, "H2": {"Vzz_1e21_V_per_m2": 2.65, "asymmetry": 0.06, "isotope": "2H", "quadrupole_coupling_size_MHz": 0.183, "highest_NQR_line_MHz": 0.14}, "H3": {"Vzz_1e21_V_per_m2": 2.72, "asymmetry": 0.08, "isotope": "2H", "quadrupole_coupling_size_MHz": 0.188, "highest_NQR_line_MHz": 0.145}, "H4": {"Vzz_1e21_V_per_m2": 2.8, "asymmetry": 0.07, "isotope": "2H", "quadrupole_coupling_size_MHz": 0.194, "highest_NQR_line_MHz": 0.148}, "H5": {"Vzz_1e21_V_per_m2": 2.86, "asymmetry": 0.05, "isotope": "2H", "quadrupole_coupling_size_MHz": 0.197, "highest_NQR_line_MHz": 0.151}, "H6": {"Vzz_1e21_V_per_m2": 2.68, "asymmetry": 0.08, "isotope": "2H", "quadrupole_coupling_size_MHz": 0.185, "highest_NQR_line_MHz": 0.143}, "H7": {"Vzz_1e21_V_per_m2": 2.73, "asymmetry": 0.05, "isotope": "2H", "quadrupole_coupling_size_MHz": 0.188, "highest_NQR_line_MHz": 0.144}, "H8": {"Vzz_1e21_V_per_m2": 2.83, "asymmetry": 0.04, "isotope": "2H", "quadrupole_coupling_size_MHz": 0.196, "highest_NQR_line_MHz": 0.149}, "H9": {"Vzz_1e21_V_per_m2": 2.73, "asymmetry": 0.09, "isotope": "2H", "quadrupole_coupling_size_MHz": 0.189, "highest_NQR_line_MHz": 0.146}, "H10": {"Vzz_1e21_V_per_m2": 2.86, "asymmetry": 0.06, "isotope": "2H", "quadrupole_coupling_size_MHz": 0.198, "highest_NQR_line_MHz": 0.151}, "O1": {"Vzz_1e21_V_per_m2": -14.7, "asymmetry": 0.03, "isotope": "17O", "quadrupole_coupling_size_MHz": 9.13, "highest_NQR_line_MHz": 2.74}, "O2": {"Vzz_1e21_V_per_m2": 15.3, "asymmetry": 0.34, "isotope": "17O", "quadrupole_coupling_size_MHz": 9.48, "highest_NQR_line_MHz": 2.78}, "O3": {"Vzz_1e21_V_per_m2": -16.0, "asymmetry": 0.07, "isotope": "17O", "quadrupole_coupling_size_MHz": 9.91, "highest_NQR_line_MHz": 2.97}, "N1": {"Vzz_1e21_V_per_m2": -9.4, "asymmetry": 0.09, "isotope": "14N", "quadrupole_coupling_size_MHz": 4.64, "highest_NQR_line_MHz": 3.59}, "N2": {"Vzz_1e21_V_per_m2": -6.4, "asymmetry": 0.59, "isotope": "14N", "quadrupole_coupling_size_MHz": 3.16, "highest_NQR_line_MHz": 2.84}, "N3": {"Vzz_1e21_V_per_m2": -8.01, "asymmetry": 0.02, "isotope": "14N", "quadrupole_coupling_size_MHz": 3.96, "highest_NQR_line_MHz": 2.99}, "Cl": {"Vzz_1e21_V_per_m2": 36.3, "asymmetry": 0.07, "Vzz_axis": "towards a neighbouring C", "isotope": "35Cl", "quadrupole_coupling_size_MHz": 71.7, "highest_NQR_line_MHz": 35.9}}}, "ground_state": {"method": "r²SCAN+rVV10", "program": "dft", "energy_above_hull_meV_per_atom": 272, "magnetic_order": "none"}, "notes_on_the_results": {"notes": ["By Löwdin's projections, Cl's p orbital along the axis of Vzz holds 1.25 electrons, and the two across it 1.93 each on average. These counts move charge from anions to cations, so they compare only between sites with like neighbours, and to about 0.03 electron. In our tests such counts followed large changes of a gradient, but not always those of about 10%.", "Where the asymmetry is near 1, Vzz's sign and axis say little.", "The remaining notes are on the crystal's structure and ground state.", "Its volume ends 8% smaller than in the measured structure from which it began. The calculation leaves out thermal and zero-point expansion."]}, "run_times": {"this_property": ["r²SCAN+rVV10 single point with electric field gradients (60 atoms, 84 k-points): 26 s on 16 vCPUs (AMD EPYC).", "r²SCAN+rVV10 single point (60 atoms, 84 k-points): 38 s on 16 vCPUs (AMD EPYC).", "Together these used 17 vCPU-minutes."]}}